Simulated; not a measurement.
{"material": "amorphous SiO₂/largely crystalline HfO₂ with an oxide layer of 50% Mg and 50% Rb", "family": "dipole layers between amorphous silica and largely crystalline hafnia", "design": {"dopant": "Rb", "codopant": "Mg", "share": 50}, "added_cations_1e14_per_cm2": {"Mg": 3.63, "Rb": 3.63}, "method": "Learned potentials made this structure. NEP89 quenched the two films, and PET-MAD relaxed them, and then, with every mass set to 25 u, melted the middle of the stack at 5000 K, held it at 3200 K for 4.5 ps, cooled it to 1400 K in 9 ps and then to 100 K, and relaxed it. r²SCAN at 500 eV (PAW, Γ point, dipole correction) then relaxed it for up to 12 steps, towards 0.12 eV/Å. Atoms tagged 0 stayed where the potentials put them, and those tagged 2 moved as one body. The undoped stacks' and crystalline oxides' values were calculated beforehand in the DFT code, with the same PAW files. A threshold shift is the vacuum step of a blank, which is the same stack with a layer of HfO₂, less this stack's.", "check_against_measurements": "This method missed its check: for six elements, differences between mean shifts were 0.32 V off, where 0.25 was allowed and predicting no change gives 0.44. That supports a large change's direction, and not its size. The other quantities are unchecked. No measured shift was compared for Rb.", "limits": "There is no silicon channel, gate metal or fixed charge, and the layer was put at the interface by hand. The potentials have no explicit long-range electrostatics. PET-MAD's energies favour large dipoles more than r²SCAN's do, so it probably exaggerates differences between layers. The slab's free faces can set its gap. The melt's height is fixed by an assumed volume for each oxide, which the added thickness mostly repeats.", "note": "This is one small glass. Its step scatters from glass to glass by 0.6 to 1.2 V, depending on the layer, so only the mean of many is a prediction. A state's shares are as the DFT code divides it among the atoms, and another division would give other shares.", "zero_of_the_shifts": "The blank only adds HfO₂ to HfO₂, which should shift nothing, yet its vacuum step lies 0.26 ± 0.05 V from that of the stack with no layer, for an unknown cause. So the zero of these shifts is unsure by about that much, and those from the blank were mostly more negative than the measured ones.", "threshold_shift_of_all_cells_V": {"mean": -1.329, "standard_error": 0.092, "cells": 126, "mean_from_the_stack_with_no_layer": -1.071}, "r2SCAN": {"vacuum_step_hafnia_less_silica_eV": -1.132, "slab_gap_eV": 3.503, "highest_filled_state_shares": {"O": 0.94, "Si": 0.05, "Hf": 0.0, "Mg": 0.0, "Rb": 0.01}, "lowest_empty_state_shares": {"O": 0.51, "Si": 0.04, "Hf": 0.22, "Mg": 0.07, "Rb": 0.16}, "threshold_shift_V": -0.722, "largest_force_left_eV_per_angstrom": 0.055, "dopants": {"Mg": {"effective_coordination_number": 4.0, "oxygen_bond_angstrom": 2.016, "share_of_its_oxygens_on_Si": 0.69, "share_of_its_oxygens_on_Hf": 0.31}, "Rb": {"effective_coordination_number": 6.32, "oxygen_bond_angstrom": 2.958, "share_of_its_oxygens_on_Si": 0.75, "share_of_its_oxygens_on_Hf": 0.33}}, "Si_O_Si_bridges": 44, "oxygens_on_one_Si": 9, "O_O_bonds": 0}, "structure_from_the_learned_potentials": {"cell_angstrom": [10.5, 10.5, 29.0], "elements": "O O O O O O O O O O Si O O Si O Si O Si Si Si O O Si O Si Si O O O O O O O O O Si Si Si Si O O O O Si Si Si Si O O O O O O Si O Si Si Si O Si Si O O O Si O O O O O O O Hf O O Hf O O O Hf Hf O Hf O Hf Hf Hf Hf O Hf O O Hf O O O Hf Hf Hf O O O O O O O O O O O O Hf Hf O Hf Hf O O O Hf O O Hf O O O O O Hf O O O O O O Hf O O Hf O O O O Hf Mg O O O O Mg Rb Mg Mg Rb O O Rb Rb", "tags": "00000010100110011001011100111000000101111111001101010010101110101011111111121122221111221121212211222221111222121122121111112121212212212211222211111111111111", "positions_angstrom": [[5.554, 1.892, 6.381], [6.562, 4.452, 5.873], [10.26, 9.547, 7.819], [0.335, 1.472, 8.937], [4.855, 10.169, 7.746], [3.696, 0.195, 5.405], [8.606, 3.066, 12.48], [0.95, 10.071, 5.492], [1.542, 9.425, 12.799], [6.982, 8.707, 7.847], [5.445, 3.518, 6.675], [0.683, 7.038, 12.526], [4.606, 0.856, 11.576], [2.313, 3.588, 6.309], [0.058, 5.784, 8.084], [3.55, 7.039, 9.796], [5.996, 7.093, 12.511], [0.138, 5.9, 6.47], [1.889, 1.726, 8.541], [4.847, 7.53, 13.666], [4.656, 7.613, 8.651], [2.339, 6.394, 8.993], [2.066, 7.939, 12.356], [7.878, 3.865, 10.045], [2.177, 0.62, 5.865], [10.296, 10.442, 9.147], [6.421, 4.622, 12.062], [1.858, 1.321, 12.077], [6.893, 0.597, 14.95], [8.821, 9.131, 5.788], [3.919, 3.954, 6.218], [5.776, 3.847, 8.265], [0.394, 7.495, 6.12], [2.238, 0.575, 7.474], [6.264, 9.827, 5.605], [5.534, 10.032, 11.668], [7.304, 8.705, 6.233], [3.306, 1.868, 11.39], [0.84, 5.846, 9.475], [8.884, 8.344, 11.814], [8.835, 10.316, 9.885], [6.571, 6.043, 9.998], [2.83, 8.053, 10.911], [5.777, 5.988, 11.376], [7.601, 5.665, 6.316], [6.919, 4.729, 9.069], [8.648, 9.905, 11.442], [4.97, 9.193, 12.902], [7.612, 5.646, 7.938], [4.244, 5.972, 10.852], [9.173, 5.46, 5.869], [9.812, 0.253, 12.296], [2.057, 3.175, 7.857], [10.387, 9.056, 6.276], [0.834, 9.95, 10.328], [5.102, 0.3, 6.262], [8.052, 4.268, 11.635], [5.566, 8.991, 8.611], [0.862, 4.658, 10.475], [0.905, 0.048, 11.829], [6.497, 2.116, 15.497], [7.103, 7.134, 5.778], [5.074, 8.15, 15.204], [1.957, 2.213, 5.443], [9.818, 6.991, 11.568], [1.336, 4.87, 5.959], [5.733, 9.388, 10.187], [8.89, 5.682, 11.926], [3.632, 3.186, 12.197], [10.422, 7.115, 10.102], [2.914, 1.752, 9.808], [7.186, 10.494, 11.989], [4.808, 2.79, 18.191], [7.885, 2.742, 16.111], [6.519, 6.751, 17.967], [1.338, 7.086, 22.063], [8.227, 8.276, 16.099], [10.086, 7.072, 18.004], [8.338, 5.72, 23.538], [10.088, 4.421, 23.167], [4.84, 1.837, 22.066], [4.84, 5.717, 23.535], [10.081, 5.51, 19.416], [8.356, 1.575, 19.936], [1.314, 2.884, 18.362], [8.192, 7.951, 18.017], [6.586, 9.67, 23.165], [6.591, 4.424, 23.165], [4.645, 5.858, 14.283], [6.6, 0.154, 19.447], [6.586, 8.197, 21.773], [10.173, 4.092, 17.855], [1.337, 1.835, 22.067], [1.473, 6.798, 19.807], [1.337, 8.526, 23.588], [8.336, 0.468, 23.542], [4.868, 8.07, 18.394], [10.058, 0.336, 19.497], [10.086, 9.671, 23.166], [3.089, 2.946, 21.781], [10.088, 2.947, 21.779], [8.335, 8.526, 23.585], [4.841, 3.277, 23.592], [10.122, 1.543, 17.911], [2.944, 1.487, 17.94], [4.805, 6.795, 19.957], [1.322, 4.283, 19.796], [4.834, 0.468, 23.537], [10.088, 8.197, 21.776], [3.088, 8.198, 21.775], [1.33, 1.549, 19.96], [8.337, 7.085, 22.06], [3.11, 5.366, 19.452], [8.478, 9.589, 19.199], [4.837, 7.085, 22.061], [3.089, 4.421, 23.168], [3.261, 9.223, 17.899], [1.339, 5.716, 23.536], [1.669, 7.859, 16.026], [6.588, 5.354, 19.474], [1.094, 9.598, 19.06], [4.806, 4.267, 19.729], [1.564, 7.908, 17.953], [6.376, 9.316, 17.767], [8.339, 3.278, 23.592], [8.312, 6.799, 19.905], [10.085, 5.668, 21.58], [5.053, 2.283, 16.222], [8.338, 1.834, 22.067], [4.767, 1.523, 19.861], [1.337, 3.275, 23.595], [3.08, 0.419, 21.581], [6.637, 1.525, 18.089], [3.088, 5.67, 21.581], [10.084, 0.419, 21.582], [3.068, 0.151, 19.402], [4.837, 8.525, 23.589], [6.585, 0.419, 21.581], [8.315, 2.856, 18.11], [4.862, 9.518, 19.813], [1.335, 0.466, 23.54], [6.59, 5.669, 21.578], [6.591, 2.948, 21.778], [3.086, 9.672, 23.166], [3.328, 6.868, 15.619], [3.332, 6.662, 17.771], [3.141, 7.517, 13.473], [3.014, 3.972, 17.893], [6.517, 4.023, 17.937], [4.91, 4.061, 13.383], [10.223, 9.65, 15.109], [7.501, 1.651, 13.187], [6.63, 9.324, 15.745], [3.445, 0.121, 15.243], [8.377, 4.312, 19.606], [6.247, 2.864, 14.061], [7.41, 5.516, 15.325], [0.907, 3.974, 12.908]]}, "structure_after_r2SCAN": {"cell_angstrom": [10.5, 10.5, 29.0], "elements": "O O O O O O O O O O Si O O Si O Si O Si Si Si O O Si O Si Si O O O O O O O O O Si Si Si Si O O O O Si Si Si Si O O O O O O Si O Si Si Si O Si Si O O O Si O O O O O O O Hf O O Hf O O O Hf Hf O Hf O Hf Hf Hf Hf O Hf O O Hf O O O Hf Hf Hf O O O O O O O O O O O O Hf Hf O Hf Hf O O O Hf O O Hf O O O O O Hf O O O O O O Hf O O Hf O O O O Hf Mg O O O O Mg Rb Mg Mg Rb O O Rb Rb", "tags": "00000010100110011001011100111000000101111111001101010010101110101011111111121122221111221121212211222221111222121122121111112121212212212211222211111111111111", "positions_angstrom": [[5.554, 1.892, 6.381], [6.562, 4.452, 5.873], [10.26, 9.547, 7.819], [0.335, 1.472, 8.937], [4.855, 10.169, 7.746], [3.696, 0.195, 5.405], [8.679, 3.022, 12.431], [0.95, 10.071, 5.492], [1.572, 9.363, 12.769], [6.982, 8.707, 7.847], [5.445, 3.518, 6.675], [0.688, 6.991, 12.518], [4.569, 0.75, 11.582], [2.313, 3.588, 6.309], [0.058, 5.784, 8.084], [3.571, 6.994, 9.78], [6.055, 6.999, 12.525], [0.138, 5.9, 6.47], [1.889, 1.726, 8.541], [4.858, 7.392, 13.631], [4.656, 7.613, 8.651], [2.373, 6.326, 8.974], [2.082, 7.868, 12.326], [7.899, 3.838, 10.001], [2.177, 0.62, 5.865], [10.296, 10.442, 9.147], [6.456, 4.531, 12.031], [1.848, 1.272, 12.08], [6.949, 0.341, 14.855], [8.821, 9.131, 5.788], [3.919, 3.954, 6.218], [5.776, 3.847, 8.265], [0.394, 7.495, 6.12], [2.238, 0.575, 7.474], [6.264, 9.827, 5.605], [5.54, 9.961, 11.678], [7.304, 8.705, 6.233], [3.301, 1.79, 11.383], [0.863, 5.829, 9.461], [8.892, 8.277, 11.79], [8.838, 10.3, 9.885], [6.597, 6.025, 10.015], [2.828, 8.0, 10.88], [5.797, 5.912, 11.385], [7.601, 5.665, 6.316], [6.919, 4.729, 9.069], [8.65, 9.832, 11.423], [4.988, 9.072, 12.881], [7.612, 5.646, 7.938], [4.27, 5.935, 10.843], [9.173, 5.46, 5.869], [9.808, 0.179, 12.303], [2.057, 3.175, 7.857], [10.387, 9.056, 6.276], [0.834, 9.928, 10.317], [5.102, 0.3, 6.262], [8.094, 4.214, 11.59], [5.566, 8.991, 8.611], [0.843, 4.656, 10.477], [0.906, -0.004, 11.827], [6.526, 1.845, 15.388], [7.103, 7.134, 5.778], [5.084, 7.95, 15.18], [1.957, 2.213, 5.443], [9.844, 6.934, 11.532], [1.336, 4.87, 5.959], [5.754, 9.354, 10.184], [8.906, 5.638, 11.887], [3.647, 3.11, 12.17], [10.476, 7.118, 10.086], [2.911, 1.71, 9.802], [7.197, 10.415, 11.975], [4.833, 2.409, 18.076], [7.929, 2.463, 15.992], [6.556, 6.364, 17.83], [1.365, 6.657, 21.932], [8.264, 7.956, 15.995], [10.102, 6.666, 17.885], [8.364, 5.291, 23.408], [10.115, 3.992, 23.037], [4.867, 1.408, 21.935], [4.867, 5.288, 23.404], [10.105, 5.107, 19.286], [8.373, 1.174, 19.799], [1.342, 2.492, 18.248], [8.22, 7.566, 17.896], [6.613, 9.24, 23.034], [6.617, 3.995, 23.035], [4.645, 5.689, 14.173], [6.621, -0.23, 19.31], [6.613, 7.768, 21.642], [10.211, 3.708, 17.724], [1.364, 1.406, 21.936], [1.5, 6.391, 19.674], [1.363, 8.097, 23.457], [8.362, 0.039, 23.411], [4.895, 7.687, 18.256], [10.083, -0.058, 19.371], [10.112, 9.242, 23.035], [3.116, 2.518, 21.65], [10.115, 2.518, 21.649], [8.362, 8.098, 23.454], [4.868, 2.848, 23.461], [10.148, 1.149, 17.778], [2.976, 1.092, 17.816], [4.831, 6.389, 19.814], [1.348, 3.876, 19.679], [4.861, 0.039, 23.407], [10.115, 7.768, 21.645], [3.114, 7.769, 21.645], [1.356, 1.141, 19.829], [8.364, 6.656, 21.93], [3.136, 4.971, 19.316], [8.516, 9.194, 19.072], [4.864, 6.656, 21.93], [3.116, 3.992, 23.037], [3.275, 8.829, 17.783], [1.365, 5.287, 23.405], [1.632, 7.471, 15.916], [6.612, 4.971, 19.345], [1.102, 9.203, 18.92], [4.82, 3.865, 19.602], [1.576, 7.512, 17.836], [6.41, 8.937, 17.67], [8.365, 2.849, 23.461], [8.33, 6.393, 19.775], [10.112, 5.239, 21.449], [5.073, 2.0, 16.092], [8.365, 1.405, 21.937], [4.808, 1.11, 19.723], [1.364, 2.846, 23.464], [3.107, -0.01, 21.45], [6.665, 1.126, 17.926], [3.115, 5.241, 21.45], [10.11, -0.01, 21.452], [3.091, -0.251, 19.271], [4.864, 8.096, 23.458], [6.612, -0.01, 21.45], [8.347, 2.469, 17.99], [4.885, 9.112, 19.69], [1.362, 0.038, 23.409], [6.616, 5.24, 21.447], [6.617, 2.519, 21.648], [3.113, 9.243, 23.035], [3.335, 6.571, 15.516], [3.354, 6.278, 17.633], [3.157, 7.412, 13.427], [3.029, 3.586, 17.76], [6.542, 3.634, 17.838], [4.965, 3.88, 13.342], [10.256, 9.294, 14.992], [7.686, 1.536, 13.153], [6.688, 9.068, 15.665], [3.442, -0.128, 15.122], [8.409, 3.912, 19.479], [6.304, 2.642, 13.97], [7.486, 5.243, 15.165], [0.967, 3.964, 12.919]]}, "run_times": ["melt and quench of 2 cells with the learned potential PET-MAD, 64 runs (158 atoms): 4,064 to 5,571 s each on 4 vCPUs (AMD EPYC).", "r²SCAN relaxation, 126 runs (158 atoms): 115 to 1,168 s each on 16 vCPUs (AMD EPYC, Intel Xeon).", "HSE06 single point, 4 runs (158 atoms): 514 to 966 s each on 16 vCPUs (AMD EPYC, Intel Xeon)."]}